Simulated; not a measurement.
{"property": "formation energy and charge levels of a defect in a 2D semiconductor or insulator", "host": "monolayer arsenene (buckled honeycomb)", "formula": "As", "defect": "B on a site of As", "symbol": "B_As", "series": ["Atoms on a site of As, in monolayer arsenene, with what is put in changing", "Monolayers with B on the site of an atom, with the host changing"], "method": "Plane-wave PAW DFT in our DFT code, on a free-standing monolayer that repeats only in its plane, with no symmetry and no vibrations. r²SCAN+rVV10 made 65 rough relaxations in a cell of 32 sites at one k-point, from different sites, remade bonds, random moves and net spins, and from the lowest neutral shapes among 120 relaxations in a learned potential. The search had no starts from the learned potential PET-MAD. In 3,051 other cases its starts gave a neutral form over 0.1 eV (4% of a typical gap) below the other first starts' in 1.0%, and such a form of another defect in 2.4%. That test covered only neutral states. r²SCAN+rVV10 relaxed the lowest few at each charge in the main cell of 72 sites at Γ, and HSE06, which has no dispersion here, relaxed the lowest few of those, and each charge's shape at the next. r²SCAN+rVV10 also tried HSE06's lowest. rev-vdW-DF2 relaxed only r²SCAN+rVV10's lowest, or failing that HSE06's. Each of these three functionals has its own lattice, which is held. Forces were brought under 0.025 eV/Å. The charges from −2 to +2 were tried. The screened hybrid is a single point on HSE06's structure. It is r²SCAN with a share of exact exchange that follows the sheet's calculated screening, from 8% at short range to 100% at long range. Spin–orbit coupling is only in the values that name it, which are single points with any moment along the normal. Each listed charge's lowest state in the main cell was tested by our DFT code's search for lower electronic states. A charged cell is corrected to a lone defect by our own form of the dielectric-slab correction (after Komsa and others, Phys. Rev. X 4, 031044), with r²SCAN+rVV10's static polarisabilities and the far atoms' potentials.", "lab_check_and_known_error": "This kind missed its lab check for levels, sites and ionisation energies, and passed it for the type of doping. The levels were measured by tunnelling in Mo and W dichalcogenides on substrates, while these sheets are free, and are themselves uncertain by 0.1 to 0.35 eV. With spin–orbit shifts added, HSE06's one-electron levels missed 21 measured depths by 0.30 eV on average (14% of the gap, against a mark of 10%), mostly by being shallower, and ordered 87% of clearly different pairs rightly. Its charge transition levels missed 12 by 0.29 eV (15%), the screened hybrid's by 0.27 (14%), and both ordered only 55% rightly. HSE06 had the measured type of doping in 24 of 26 cases, and the site, shape or spin in 10 of 14, some of them measured on thicker crystals, and two hosts' ionisation energies missed by 3% on average. Before doubtful measurements were set aside those were 25 of 29, 10 of 15 and, for three hosts, 6%. No formation energy was checked against a measurement. In r²SCAN+rVV10, and mostly in Mo and W dichalcogenides, a cell about twice as large moved formation energies and levels by 0.02 eV on average (under 1% of the mean energy or gap), though a shallow carrier's can move by 0.2. In that functional VASP repeated 49 formation energies to 0.02 eV on average (0.7% of their mean size), and 99 levels to under 0.01 eV (0.3% of the gap). In 59 cases from across this kind, a search with three times the starts found an HSE06 state that was over 0.1 eV lower (4% of a typical gap) at 10 of 195 charges, by up to 0.85 eV, though at none in a Mo or W dichalcogenide.", "definitions": "A defect counts as named while its guests stay near their sites and no other atom leaves its own by most of a bond. Other defects of the same atoms, such as swaps, weren't searched in full. Charge transition levels are thermodynamic, between the lowest shapes and spins found at each charge, and include the weakly screened energy of charging a sheet in vacuum. Of the band gaps, only the screened hybrid's and G₀W₀'s have that energy too, so a level just beyond another method's edge (a negative depth) can be inside a free sheet's gap. The screened hybrid's depths can be a few tenths of an eV too large, as its gap is mostly wider than G₀W₀'s and lacks spin–orbit coupling. A substrate or a dielectric would narrow the gap, and make donors and acceptors shallower. A carrier spreads over the cell if its mean weight on the outer half of the atoms is over 60% of that on all. A charge that is only such a carrier isn't counted, and a method that doesn't hold a charge has no value for its levels. A defect that is positive at mid-gap acts as a donor, and one that is negative as an acceptor, while a neutral one may still be a deep trap. There two charges are given where a level lies within 0.1 eV, and a neutral defect's spread carrier counts as given up. The screening length is 2π times the in-plane polarisability. One-electron levels are Kohn–Sham eigenvalues above that method's valence band, aligned by the far atoms with no charge correction. They're among the ten bands on either side of the last filled one, less those that spread over the cell. Without spin or spin–orbit coupling each holds two electrons. HSE06's solid reservoirs have r²SCAN+rVV10's cells, which are scaled to its own minimum unless they hold layers, chains or molecules. In a limit that is rich in one of the host's elements, the monolayer sets the other's, and no further compound is considered. A method in which the monolayer is unstable against its elements has no such limits. Heights count from the bent sheet, and nearest atoms are in Å from the defect's middle, with z along the normal. Moments are Hirshfeld's. A small v is a vacancy.", "notes": ["At the charge +2, r²SCAN+rVV10 didn't hold a further hole at the defect.", "At the charge +1, HSE06 didn't hold a further hole at the defect.", "In HSE06 the level to the charge -2 lies well inside the conduction band, and isn't listed."], "host_values": {"lattice_constants_Å": {"HSE06": [3.566], "r²SCAN+rVV10": [3.562], "rev-vdW-DF2": [3.593]}, "bonds_in_HSE06_Å": {"As–As": [2.47]}, "band_gap_eV": {"HSE06": 2.27, "screened hybrid": 3.08, "r²SCAN+rVV10": 1.92, "rev-vdW-DF2": 1.56, "r²SCAN+rVV10 with spin–orbit coupling": 1.8, "G₀W₀ from r²SCAN, on HSE06's structure": 3.05}, "valence_band_from_the_vacuum_eV": {"HSE06": -5.86, "screened hybrid": -6.29, "r²SCAN+rVV10": -5.67, "rev-vdW-DF2": -5.49, "r²SCAN+rVV10 with spin–orbit coupling": -5.54}, "static_screening_length_in_r²SCAN+rVV10_Å": 25.6}, "formation_energy_when_neutral_eV": {"from α-B and solid As (R-3m)": {"HSE06": 1.41, "r²SCAN+rVV10": 1.32, "rev-vdW-DF2": 1.37}, "with As from the monolayer itself": {"HSE06": 1.38, "r²SCAN+rVV10": 1.42, "rev-vdW-DF2": 1.49}}, "charge_with_the_Fermi_level_at_mid_gap": {"HSE06": "0", "screened hybrid": "0", "r²SCAN+rVV10": "0", "rev-vdW-DF2": "0"}, "charges_stable_within_the_gap": {"HSE06": [0], "screened hybrid": [0, -1]}, "charge_transition_levels": [{"transition": "(0/-1)", "from_the_vacuum_eV": {"HSE06": -3.57, "screened hybrid": -3.65, "r²SCAN+rVV10": -3.69, "rev-vdW-DF2": -3.78, "r²SCAN+rVV10 with spin–orbit coupling": -3.69}, "above_the_valence_band_eV": {"HSE06": 2.29, "screened hybrid": 2.65, "r²SCAN+rVV10": 1.98, "rev-vdW-DF2": 1.71, "r²SCAN+rVV10 with spin–orbit coupling": 1.86}, "below_the_conduction_band_eV": {"HSE06": -0.02, "screened hybrid": 0.43, "r²SCAN+rVV10": -0.06, "rev-vdW-DF2": -0.15, "r²SCAN+rVV10 with spin–orbit coupling": -0.06}}], "agreement_of_the_methods": "HSE06, r²SCAN+rVV10 and rev-vdW-DF2 agree on the sign of the formation energy from the elements, and span 0.09 eV, or 6% of the largest. HSE06, screened hybrid, r²SCAN+rVV10 and rev-vdW-DF2 agree on its charge at mid-gap. From the vacuum, the 4 functionals' (0/-1) levels span 0.21 eV, or 9% of HSE06's gap.", "states": [{"charge": 0, "method": "HSE06", "net_spin_μB": 0, "structure": "One B lies 0.96 Å inwards from a site of As, with 3 As at 2.04 Å.", "Bader_charges_e": ["B +0.03"], "one_electron_levels_in_the_gap_eV": {"HSE06": ["1.96: empty, 78% on As, 22% on B"], "r²SCAN+rVV10 with spin–orbit coupling": ["1.46 (×2): empty"]}, "nearest_atoms": ["B 0.00 0.00 -0.36", "As 0.00 1.99 -0.79", "As -1.73 -1.00 -0.79", "As 1.73 -1.00 -0.79", "As 1.73 -3.05 0.59", "As 3.50 0.03 0.59", "As -3.50 0.03 0.59", "As -1.73 -3.05 0.59", "As -1.78 3.02 0.59", "As 1.78 3.02 0.59"]}, {"charge": -1, "method": "HSE06", "net_spin_μB": 1, "structure": "One B lies 1.02 Å inwards from a site of As, with 3 As at 2.04 Å. The sheet bends by 0.2 Å across the cell.", "largest_moments_μB": ["B 0.30"], "Bader_charges_e": ["B -0.01"], "one_electron_levels_in_the_gap_eV": {"HSE06": ["1.75: up, filled, 73% on As, 27% on B"], "r²SCAN+rVV10 with spin–orbit coupling": ["1.41: filled"]}, "charge_correction_eV": 0.71, "nearest_atoms": ["B 0.00 0.00 -0.56", "As 0.00 1.99 -0.99", "As -1.72 -1.00 -1.00", "As 1.72 -1.00 -1.00", "As 3.47 0.02 0.47", "As -3.47 0.02 0.47", "As 1.72 -3.02 0.47", "As -1.72 -3.02 0.47", "As -1.75 3.00 0.47", "As 1.75 3.00 0.47"]}], "lowest_neutral_shapes_of_the_search": [{"method": "r²SCAN+rVV10, roughly, in the small cell", "above_the_lowest_eV": 0.0, "net_spin_μB": 0, "structure": "One B lies 0.92 Å inwards from a site of As, with 3 As at 2.04 Å."}, {"method": "r²SCAN+rVV10, roughly, in the small cell", "above_the_lowest_eV": 1.62, "net_spin_μB": 0, "structure": "One As lies 0.46 Å outwards and 1.04 Å sideways from a site of As, with 1 B at 1.95 Å and 2 As at 2.51 and 2.58 Å. From it, that site's other neighbours are 1 As at 3.46 Å. One B lies 0.50 Å inwards and 1.38 Å sideways from a site of As, with 3 As at 1.95 and 2.06 (×2) Å. A site of As is empty, and around it As–As is 4.14 Å, against 3.56 Å in the perfect sheet. Those two sites are 2.48 Å apart. The sheet bends by 0.3 Å across the cell."}], "run_times": ["r²SCAN+rVV10 single point in our DFT code (32 atoms): 14 s on 4 vCPUs (AMD EPYC).", "r²SCAN+rVV10 rough relaxations of the search, up to eight in turn, in our DFT code, 16 runs (32 atoms): 38 to 906 s each on 4 vCPUs (AMD EPYC 9755).", "relaxations with a learned potential, and not DFT (32 atoms): 4 s on one shared H100.", "r²SCAN+rVV10 single point in our DFT code, 5 runs (72 atoms): 25 to 133 s each on 16 vCPUs (AMD EPYC, AMD EPYC 9755, Intel Xeon).", "r²SCAN+rVV10 relaxation in our DFT code, 7 runs (72 atoms): 91 to 205 s each on 16 vCPUs (AMD EPYC 9755, Intel Xeon 6975P-C, Intel Xeon Platinum 8488C).", "HSE06 single point in our DFT code (72 atoms): 18 s on one H200.", "HSE06 relaxation in our DFT code, 4 runs (72 atoms): 10 to 25 s each on one H100.", "HSE06 search for a lower electronic state in our DFT code, 3 runs (72 atoms): 33 to 60 s each on one H100.", "r²SCAN+rVV10 search for a lower electronic state in our DFT code, 3 runs (72 atoms): 226 to 382 s each on 16 vCPUs (AMD EPYC 9755, Intel Xeon 6975P-C, Intel Xeon Platinum 8488C).", "screened hybrid single point in our DFT code (72 atoms): 23 s on one H200.", "screened hybrid single point with a search for a lower electronic state in our DFT code, 3 runs (72 atoms): 31 to 63 s each on one H100.", "rev-vdW-DF2 single point in our DFT code (72 atoms): 17 s on 16 vCPUs (AMD EPYC).", "rev-vdW-DF2 relaxation with a search for a lower electronic state in our DFT code, 3 runs (72 atoms): 83 to 208 s each on 16 vCPUs (AMD EPYC 9755).", "r²SCAN+rVV10 spin–orbit single point in our DFT code (72 atoms): 10 s on one H200.", "r²SCAN+rVV10 spin–orbit single point with a search for a lower electronic state in our DFT code, 3 runs (72 atoms): 10 to 22 s each on one H100."]}